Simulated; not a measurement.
{"formula": "SrLaZnRuO6", "space_group": "Pc", "property": "altermagnetism and spin splitting", "method": {"name": "r²SCAN", "program": "dft", "known_error": "Its classing of a given order agreed with a second analysis for all 137 antiferromagnets in our tests, so it is as sure as the calculated order and structure."}, "notes": ["These values belong to the calculated collinear order, which may well not be the real one, and another order would have others.", "The remaining notes are on the crystal's structure and ground state.", "r²SCAN can choose the wrong magnetic order, or give one to a crystal that really has none."], "caution": "The crystal's structure or ground state is in some doubt; see the notes after the results.", "structure": {"cell": {"a": 5.588, "b": 5.617, "c": 9.661, "beta": 125.26}, "sites": [["Sr", "2a", 0, 0.2193, 0], ["La", "2a", 0.4882, 0.2883, 0.5012], ["Zn", "2a", 0.7449, 0.2446, 0.2506], ["Ru", "2a", 0.2448, 0.2488, 0.75], ["O", "2a", 0.0073, 0.4623, 0.7838], ["O", "2a", 0.0833, 0.0323, 0.2892], ["O", "2a", 0.42, 0.4791, 0.2128], ["O", "2a", 0.4849, 0.0457, 0.7101], ["O", "2a", 0.5497, 0.2673, 0.9919], ["O", "2a", 0.9237, 0.2389, 0.5072]], "relaxed_in": "r²SCAN", "starting_structure": "a calculated one from the Materials Project"}, "values": {"is_altermagnet": false, "largest_spin_moment_within_a_sphere_μB": 1.55, "best_other_order_less_best_altermagnet_meV_per_magnetic_atom": -2.4}, "ground_state": {"method": "r²SCAN", "program": "dft", "energy_above_hull_meV_per_atom": 0, "magnetic_order": "antiferromagnetic"}, "notes_on_the_results": {"notes": ["In the calculated order, spins are opposed in 3/5 of the Ru–Ru pairs at 5.59 Å and in all at 5.62 Å. The real crystal's pattern can be another.", "It isn't an altermagnet, since a translation takes one spin's atoms to the other's, which makes the two spins' bands the same at every k-point. Of the orders that were searched, the best altermagnet lies 2.4 meV per Ru higher. That compares the best order of each sort on the structure and k-points of the search's rougher runs, and so leaves out what each gains by relaxing. The two oppose about the same shares of the near pairs of spins, so a list of orders by those shares may show them as one.", "The remaining notes are on the crystal's structure and ground state.", "Without a U, the gap in r²SCAN of a compound with moments on an open d shell can be several times too narrow.", "The ground state leaves out spin–orbit coupling, which is strong on Ru, and can change or remove the moments, and with them the order and any gap."]}}